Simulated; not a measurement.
{"formula": "La2Y3Ir2", "space_group": "C2/m", "property": "magnetic ground state among collinear orders", "method": {"name": "r²SCAN", "program": "dft", "known_error": "On metals with no moment on V to Ni or in an f shell in our tests, it told rightly whether a magnet has a net moment or is an antiferromagnet in 4 of 7, gave moments to 7 of 18 that have no magnetic order, and made weak magnets' moments several times too large. Its competing phases and elements may have used any of our builds. Put on one zero, their energies agreed within 0.13 meV per atom in nine of ten, but about one magnetic run in fifty ended in another state."}, "notes": ["The values with spin–orbit coupling rest on a further run, with no atom moved and the spins started along c. All the others leave it out.", "The polarisation is averaged over about 0.1 eV."], "caution": "Some of these results are doubtful; see the notes after them.", "structure": {"cell": {"a": 12.535, "b": 3.842, "c": 9.253, "beta": 116.53}, "sites": [["La", "4i", 0.3273, 0, 0.1979], ["Y", "2a", 0, 0, 0], ["Y", "4i", 0.1205, 0, 0.4219], ["Ir", "4i", 0.3223, 0, 0.7557]], "relaxed_in": "r²SCAN", "starting_structure": "a calculated one from the Alexandria database"}, "values": {"magnetic_order": "ferromagnetic", "kind_of_order_is_decided_in_this_method": false, "net_moment_μB_per_formula_unit": 0.32, "magnetisation_T": 0.019, "spin_polarisation_at_fermi_level_percent": 10, "with_spin_orbit": {"net_spin_moment_μB_per_formula_unit": 0.0}, "without_it_on_the_same_k_points": {"net_spin_moment_μB_per_formula_unit": 0.3}}, "ground_state": {"method": "r²SCAN", "program": "dft", "energy_above_hull_meV_per_atom": 29}, "notes_on_the_results": {"notes": ["The magnetic order is undecided, since a rougher run with opposed spins, which are slight within the atomic spheres, ended near or below parallel spins and wasn't followed up. The values are for the lowest of the other states. The moment lies between the atoms. DFT often gives a metal weak moments that the real one lacks, so this one's may not be real.", "No state is clearly lower than this one, of those found from ten collinear starts. One rougher run, whose opposed spins are slight within the atomic spheres, ended 0.5 meV per La or Y atom below parallel spins, and isn't counted among the other states.", "Its states at the Fermi level have no value with spin–orbit coupling, since the ground state and the further runs with it and without it don't all have the same net moment, which may or may not be the coupling's doing.", "The moments vanish in a run with spin–orbit coupling, so the magnetic order that is given may exist only without it."]}}